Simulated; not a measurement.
{"formula": "CuAu4Zn2Al", "space_group": "R-3m", "property": "orbital make-up of the electronic states", "method": {"name": "r²SCAN, with Löwdin's projections of the states", "program": "our DFT code", "known_error": "In our tests on 61 crystals, our DFT code and VASP agreed within 0.05 eV on a centre and 1 point on a share nine times in ten, but another choice of orbitals often changes a share by 10 to 60% of itself, and typically moves a centre by 0.1 eV, or by 0.3 for an early metal's d and 0.7 for a metal's p."}, "notes": ["Our DFT code projects the states on free atoms' orbitals, made orthogonal by Löwdin's method, and our own script averages over energy, so counts and shares are approximate.", "A shell's centre is the mean energy of the middle 80% of its filled states, over all its element's atoms, and its marks are the means around their 10% and 90% points. Its count includes its share of the bonds, so a formally empty shell has one too.", "In our tests against measurement (in arXiv:1505.05245 and arXiv:2007.11150), r²SCAN put the d states of Zn and Cd 1.6 to 3.2 eV too high.", "Energies are from the Fermi level, and states are counted down to −12 eV, or −17 for Zn 3d and Al 3p. A shell may have gaps between its marks, so its centre is a mean and needn't be a level. Weight in a distant band can pull a mark far out, and the centre too.", "Densities of states are of both spins, and are converged to about 5%, except beside narrow peaks and in dips. Those at the Fermi level are averaged over about 0.1 eV, so beside a steep edge they take in its tail.", "These states are calculated without spin–orbit coupling, which would split Au 5d."], "caution": "Some of these results are doubtful; see the notes after them.", "structure": {"cell": {"a": 4.43, "c": 21.767}, "sites": [["Cu", "3a", 0, 0, 0], ["Au", "6c", 0, 0, 0.1268], ["Au", "6c", 0, 0, 0.3771], ["Zn", "6c", 0, 0, 0.2543], ["Al", "3b", 0, 0, 0.5]], "relaxed_in": "r²SCAN", "starting_structure": "a calculated one from the Alexandria database"}, "values": {"filled_shells": {"Cu 3d": {"electrons_per_atom": 9.8, "centre_eV": -2.62, "lower_mark_eV": -4.4, "upper_mark_eV": -2.0}, "Au 5d": {"electrons_per_atom": 9.7, "centre_eV": -5.35, "lower_mark_eV": -7.2, "upper_mark_eV": -3.5}, "Zn 3d": {"electrons_per_atom": 10.0, "centre_eV": -7.98, "lower_mark_eV": -8.3, "upper_mark_eV": -6.7}, "Al 3p": {"electrons_per_atom": 2.9, "centre_eV": -4.61, "lower_mark_eV": -8.6, "upper_mark_eV": -0.8}}, "states_at_the_fermi_level_per_eV_per_atom": 0.24, "mean_states_per_eV_per_atom_in_ranges_from_the_fermi_level": {"−1.5 to 0 eV": 0.27, "−0.3 to 0 eV": 0.24, "0 to 0.3 eV": 0.24, "0 to 1.5 eV": 0.23}, "shares_at_the_fermi_level_percent": {"Al 3p": 17, "Au 5d": 13, "Cu 3d": 5, "Zn 3d": 1, "the rest": 65}, "states_at_the_fermi_level_per_eV_per_atom_of_its_element": {"Cu 3d": 0.091, "Au 5d": 0.065, "Zn 3d": 0.006, "Al 3p": 0.33}}, "ground_state": {"method": "r²SCAN", "program": "our DFT code", "energy_above_hull_meV_per_atom": 23, "magnetic_order": "none"}, "notes_on_the_results": {"notes": ["Within 1.5 eV of the Fermi level the density of states, per eV and atom and averaged over about 0.1 eV, is highest (0.35) at the lower end of that range. Within 1.5 eV of the Fermi level it is lowest (0.21) at +1.20 eV.", "The rest of the states lies in shells that aren't named, such as most elements' outer s, or in no orbital, as between the atoms. At the Fermi level it is so large that the named shells are a poor description. Most metals' empty p shells aren't projected on, so their neighbours' counts and shares take in part of that weight."]}, "run_times": {"this_property": ["Our DFT code, r²SCAN single point with density of states (8 atoms, 9×9×9 k-mesh, 17×17×17 k-mesh for the density of states): 30 s on 16 vCPUs (AMD EPYC)."]}}